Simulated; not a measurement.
{"formula": "Rb3Sc2NpS6", "space_group": "C2/m", "property": "refractive index and optical absorption", "method": {"name": "r²SCAN+rVV10 by independent particles, moved to HSE06's gap, without excitons, local fields, phonons or spin–orbit coupling", "program": "dft", "known_error": "We have no test on magnets, and in our tests on 54 other crystals with direct gaps over 1.2 eV, it missed the refractive index measured below the gap by 3% on average."}, "notes": ["Spin–orbit coupling, which is left out, splits a partly filled f shell, and may change the gap and this spectrum markedly.", "The onsets share the error of HSE06's gap. We have no test on such magnets, and in our tests on four magnetic dioxides of actinides HSE06 missed the measured gap by 0.3 eV on average.", "The remaining notes are on the crystal's structure and ground state.", "A partly filled 5f shell has several states in r²SCAN, and a calculation can end in one that is up to 0.1 eV per atom above the lowest, with another gap and another ranking of the magnetic orders.", "The ground state's moments on neptunium are the spins alone, without the orbital moments that spin–orbit coupling brings. The real moments on neptunium, and their order, may be quite different, or they may vanish.", "r²SCAN puts the filled 5f levels of neptunium too high and the empty ones too low, so the real gap may be much wider than r²SCAN's.", "r²SCAN+rVV10 can choose the wrong magnetic order, or give one to a crystal that really has none."], "caution": "Some of these results are doubtful; see the notes after them.", "structure": {"cell": {"a": 6.841, "b": 11.821, "c": 7.913, "beta": 106.64}, "sites": [["Rb", "2a", 0, 0, 0], ["Rb", "4g", 0, 0.3366, 0], ["Sc", "4h", 0, 0.1662, 0.5], ["Np", "2d", 0, 0.5, 0.5], ["S", "4i", 0.2108, 0, 0.6875], ["S", "8j", 0.2397, 0.3244, 0.6889]], "relaxed_in": "r²SCAN+rVV10", "starting_structure": "a calculated one from the Alexandria database"}, "values": {"refractive_index_at_long_wavelengths": 2.29, "electronic_permittivity": 5.25, "refractive_index_at_589_nm": 2.63, "refractive_index_at_589_nm_by_polarisation": {"perpendicular to the ab plane": 2.27, "along b": 2.65, "along a": 2.96}, "birefringence_at_long_wavelengths": 0.276, "birefringence_at_589_nm": 0.685, "abbe_number": null, "onset_of_direct_absorption_at_1_per_μm_eV": 1.82, "onset_above_band_gap_eV": 0.05, "onset_of_direct_absorption_at_10_per_μm_eV": 2.25, "direct_absorption_at_589_nm_per_μm": 6.2, "efficiency_of_an_ideal_solar_cell_0.5_μm_thick_by_direct_absorption_percent": 25.3}, "ground_state": {"method": "r²SCAN+rVV10", "program": "dft", "energy_above_hull_meV_per_atom": 14, "magnetic_order": "antiferromagnetic"}, "notes_on_the_results": {"notes": ["Every transition is moved up by 1.04 eV, which makes the least direct gap 1.79 eV, as in HSE06. That is also its band gap, to within 0.02 eV.", "The transition across r²SCAN+rVV10's least direct gap is weak: its Kane energy 2|p|²/m is 0.14 eV, as a mean over polarisations. The first transition at that point whose mean Kane energy is 1 eV or more lies 2.25 eV higher.", "Some polarisation reaches 1 per μm at 1.79 eV, and at 2.02 eV all of them do, a spread of 0.23 eV. The first polarisation lies at 3° from a and the last nearly perpendicular to the ab plane, 84° apart.", "Up to 9 eV, the mean ε₂, smoothed by 0.1 eV, has peaks of 2.2 at 2.4 eV, 7.1 at 4.5 eV and 5.9 at 6.5 eV.", "Light of 589 nm lies above the direct gap, so the index there is the real part of a complex one, which we haven't tested and which can change fast with the wavelength. The mean index doesn't rise from 656 nm to 486, where it is 2.60 and 2.27, so it has no Abbe number.", "Sunlight (AM1.5G) offers 20.6 mA/cm² above the band gap of 1.77 eV, of which a film 500 nm thick on a mirror, with no reflection at its front, absorbs 18.8. With only the radiative loss of a perfect absorber with that gap, a film's efficiency would be 25.3%. That is as uncertain as the absorption near the edge.", "The shift exceeds the gap that it corrects, so the strength of the absorption near the edge is uncertain. Where that absorption is strong, the index is uncertain too, even at long wavelengths. In a magnet one shift for all transitions is crude, and those within an ion's own shell, which colour many such crystals, are missing. With Np, spin–orbit coupling could lower the edge by anything from almost nothing to about 1.2 eV, and no value from this spectrum is corrected for that. If p, d or f levels of Np form a band edge, spin–orbit coupling mixes them, which can brighten a weak or forbidden transition, though not one that parity forbids, and can shrink the spread between polarisations. r²SCAN+rVV10 misplaces the f levels of Np, so the transitions from or to them are unreliable."]}, "run_times": {"this_property": ["HSE06 single point with band energies, 2 runs (24 atoms, 12 k-points, bands at 6 k-points, spin-polarised): 6.7 to 19 min each on 32 vCPUs (Intel Xeon).", "PBEsol+U single point, 2 runs (24 atoms, 6 k-points, spin-polarised): 29 to 74 s each on 4 vCPUs (Intel Xeon).", "PBEsol+U single point (24 atoms, 6 k-points, spin-polarised): 1.8 min on 16 vCPUs (AMD EPYC).", "PBEsol+U search for the lowest filling of the orbitals (24 atoms, 6 k-points, spin-polarised, light settings): 5.8 min on 4 vCPUs (Intel Xeon).", "r²SCAN+rVV10 single point with independent-particle optics, 2 runs (24 atoms, 90 k-points, spin-polarised): 2.5 min (1 k-point for the optics, 80 empty bands) and 64 min (155 empty bands, k·p interpolation between the k-points) on 16 vCPUs (Intel Xeon).", "Together these used 33 vCPU-hours."]}}